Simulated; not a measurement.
{"formula": "C12H16CaK2N12O16", "space_group": "C2/m", "property": "effective masses", "method": {"name": "r²SCAN+rVV10 without spin–orbit coupling or phonons, as the bare bands' conductivity masses, averaged over each edge's carriers at 300 K", "program": "The DFT code and BoltzTraP2 26.3.1"}, "notes": ["A carrier's mass is the harmonic mean over directions.", "The distance to the next band is the least at one k-point, among the states within 0.1 eV of the edge.", "A density-of-states mass gives the effective density of states at 300 K, and can lie under the conductivity mass where a band isn't parabolic.", "Values are capped at 50 mₑ. A heavier mass is only rough, and the interpolation's noise can make it far too light.", "Coordinates of k are in the reciprocal axes of the conventional cell.", "The remaining notes are on the crystal's structure and ground state.", "The gap in r²SCAN+rVV10 is typically 20 to 30% too narrow, by our tests."], "caution": "Some of these results are doubtful; see the notes after them.", "structure": {"cell": {"a": 10.487, "b": 16.267, "c": 6.841, "beta": 97.97}, "sites": [["K", "4i", 0.3602, 0, 0.2213], ["Ca", "2a", 0, 0, 0], ["C", "4g", 0, 0.3208, 0], ["C", "4h", 0, 0.3141, 0.5], ["C", "8j", 0.1024, 0.1832, 0.5909], ["C", "8j", 0.1032, 0.1901, 0.0906], ["O", "4g", 0, 0.3962, 0], ["O", "4h", 0, 0.3894, 0.5], ["O", "4i", 0.1058, 0, 0.3318], ["O", "4i", 0.1923, 0, 0.8579], ["O", "8j", 0.1997, 0.1476, 0.676], ["O", "8j", 0.1999, 0.1538, 0.1748], ["N", "4g", 0, 0.1489, 0], ["N", "4h", 0, 0.1414, 0.5], ["N", "8j", 0.1009, 0.2681, 0.59], ["N", "8j", 0.1005, 0.2751, 0.0911], ["H", "8j", 0.0753, 0.0482, 0.398], ["H", "8j", 0.1787, 0.2986, 0.6681], ["H", "8j", 0.1776, 0.306, 0.1687], ["H", "8j", 0.2018, 0.0487, 0.7766]], "relaxed_in": "r²SCAN+rVV10", "starting_structure": "a measured one from the Crystallography Open Database"}, "values": {"electron_mass_mₑ": 3.5, "electron_masses_by_direction_mₑ": {"at 22° from the normal to the ab plane": 1.4, "at 8° from [10−1]": 11, "along b": 30}, "electron_density_of_states_mass_mₑ": 4.8, "effective_density_of_conduction_states_at_300_K_per_cm3": 2.6e+20, "conduction_bottom_at": "zone-boundary point k = (0, 1, 0)", "distance_to_the_next_conduction_band_eV": 0.02, "hole_mass_mₑ": 18, "hole_masses_by_direction_mₑ": {"at 18° from the normal to the bc plane": 8.9, "along b": 29, "at 18° from c": "over 50"}, "hole_density_of_states_mass_mₑ": 16, "effective_density_of_valence_states_at_300_K_per_cm3": 1.6e+21, "valence_top_at": "near k = (0.31, 0.18, −0.31)", "distance_to_the_next_valence_band_eV": 0.0}, "ground_state": {"method": "r²SCAN+rVV10", "program": "dft", "energy_above_hull_meV_per_atom": 6, "magnetic_order": "none"}, "notes_on_the_results": {"notes": ["Holes, whose edge lies at a point near k = (0.31, 0.18, −0.31): 8.87 mₑ at 18° from the normal to the bc plane, 28.7 along b and 53 at 18° from c, with a harmonic mean of 18.0. Their density-of-states mass, with all bands and valleys, is 16.0 mₑ. At the edge's own wavevector, the next band lies 0.06 eV lower. Among the states within 0.1 eV of the edge, that vertical distance falls to zero.", "HSE06 puts the valence top at zone-boundary point k = (0, 0, 0.5), so the holes' masses may differ from these."], "on_the_method": {"known_error": "We have no test on bands as narrow as its electrons' and holes', whose masses depend strongly on the functional, and whose real carriers often hop as small polarons."}}, "run_times": {"this_property": ["r²SCAN+rVV10 single point with band energies, 6 runs (59 atoms, 24 k-points): from 10 s (bands at 1 k-point) to 79 s (bands at 225 k-points) on 16 vCPUs (AMD EPYC), summing to 4.6 min.", "BoltzTraP2, band interpolation and Boltzmann transport (59 atoms, 14 bands, 483 irreducible k-points): 4 s on 4 vCPUs (AMD EPYC).", "Together these used 74 vCPU-minutes."]}}